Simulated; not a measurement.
{"formula": "CdMnO3", "space_group": "R-3", "property": "band gap", "method": {"name": "HSE06, without phonons or spin–orbit coupling", "program": "dft", "known_error": "In our tests on 44 magnetic insulators of 3d metals, HSE06 missed the measured gap, mostly an edge of absorption, by 0.7 eV on average, and was usually too wide."}, "notes": ["The least direct gap is taken within one spin.", "HSE06's band edges were sought on its k-mesh, at points where the ground state's bands lie at or near their edges, and where its own levels pointed to a narrower gap. So a place that symmetry doesn't fix is usually taken from those bands, and is only rough.", "Excitations within a partly filled d shell can absorb light far below this gap.", "Coordinates of k are in the reciprocal axes of the conventional cell.", "The remaining notes are on the crystal's structure and ground state.", "r²SCAN+U can choose the wrong magnetic order, or give one to a crystal that really has none."], "values": {"band_gap_eV": 3.06, "gap_type": "indirect", "valence_top_at": "near k = (0.32, 0.13, 0.71)", "conduction_bottom_at": "zone-boundary point k = (0, 0.5, 1)", "least_direct_gap_eV": 3.15, "least_direct_gap_at": "near k = (0.24, 0.33, 0.96)", "sizes_of_the_largest_moments_within_atomic_spheres_μB": {"Mn": 2.69}}, "structure": {"cell": {"a": 5.118, "c": 14.913}, "sites": [["Cd", "6c", 0, 0, 0.1341], ["Mn", "6c", 0, 0, 0.3387], ["O", "18f", 0.0112, 0.3912, 0.9286]], "relaxed_in": "r²SCAN+U (U = 1.7 eV on Mn)", "starting_structure": "a calculated one from the Open Quantum Materials Database"}, "ground_state": {"method": "r²SCAN+U", "program": "dft", "energy_above_hull_meV_per_atom": 20, "band_gap_eV": 1.92, "magnetic_order": "ferromagnetic"}, "notes_on_the_results": {"notes": ["Both edges belong to the majority spin."]}, "run_times": {"this_property": ["HSE06 single point with band energies (10 atoms, 4×4×4 k-mesh, bands at 3 k-points, spin-polarised): 30 s on 16 vCPUs (Intel Xeon)."]}}